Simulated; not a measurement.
{"formula": "LiGa(SO4)2", "space_group": "C2/m", "property": "electric field gradients and quadrupole couplings", "method": {"name": "r²SCAN", "program": "dft", "known_error": "In our tests on 74 crystals, 83 quadrupole couplings of various elements lay typically 10% from the measured ones, and within 25% four times in five, though small ones can be far off."}, "notes": ["The gradients are for atoms at rest. Vzz is the tensor's principal value of largest size. A coupling is the size of eQVzz/h, for the isotope's tabulated quadrupole moment Q (Stone, IAEA, INDC(NDS)-0833, 2021). A site's number counts its element's sites in the structure's order.", "The remaining notes are on the crystal's structure and ground state.", "The gap in r²SCAN is typically 20 to 30% too narrow, by our tests."], "structure": {"cell": {"a": 7.796, "b": 5.134, "c": 6.562, "beta": 92.72}, "sites": [["Li", "2a", 0, 0, 0], ["Ga", "2c", 0, 0, 0.5], ["S", "4i", 0.3451, 0, 0.2677], ["O", "4i", 0.2448, 0, 0.0789], ["O", "4i", 0.2411, 0, 0.451], ["O", "8j", 0.0409, 0.2643, 0.7198]], "relaxed_in": "r²SCAN", "starting_structure": "a calculated one, made by putting other elements into a structure from the Materials Project or the Crystallography Open Database and relaxing it with the learned potential PET-OMat"}, "values": {"sites": {"Li": {"Vzz_1e21_V_per_m2": -0.191, "asymmetry": 0.11, "isotope": "7Li", "quadrupole_coupling_size_MHz": 0.185, "highest_NQR_line_MHz": 0.093}, "Ga": {"Vzz_1e21_V_per_m2": -3.07, "asymmetry": 0.43, "Vzz_axis": "towards a neighbouring O", "isotope": "69Ga", "quadrupole_coupling_size_MHz": 12.7, "highest_NQR_line_MHz": 6.54}, "S": {"Vzz_1e21_V_per_m2": -3.12, "asymmetry": 0.34, "isotope": "33S", "quadrupole_coupling_size_MHz": 5.24, "highest_NQR_line_MHz": 2.67}, "O1": {"Vzz_1e21_V_per_m2": 12.9, "asymmetry": 0.2, "isotope": "17O", "quadrupole_coupling_size_MHz": 7.97, "highest_NQR_line_MHz": 2.37}, "O2": {"Vzz_1e21_V_per_m2": 15.3, "asymmetry": 0.33, "isotope": "17O", "quadrupole_coupling_size_MHz": 9.46, "highest_NQR_line_MHz": 2.78}, "O3": {"Vzz_1e21_V_per_m2": 15.0, "asymmetry": 0.35, "isotope": "17O", "quadrupole_coupling_size_MHz": 9.3, "highest_NQR_line_MHz": 2.73}}}, "ground_state": {"method": "r²SCAN", "program": "dft", "energy_above_hull_meV_per_atom": 7, "magnetic_order": "none"}, "notes_on_the_results": {"notes": ["By Löwdin's projections, Ga's p orbital along the axis of Vzz holds 0.42 electrons, and the two across it 0.41 each on average. These counts move charge from anions to cations, so they compare only between sites with like neighbours, and to about 0.03 electron. In our tests an imbalance of under 0.2 electron followed the gradient poorly."]}, "run_times": {"this_property": ["r²SCAN single point with electric field gradients (12 atoms, 288 k-points): 22 s on 4 vCPUs (Intel Xeon).", "r²SCAN single point (12 atoms, 288 k-points): 22 s on 4 vCPUs (Intel Xeon).", "Together these used 2.9 vCPU-minutes."]}}